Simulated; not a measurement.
{"formula": "SrCoTeO5", "space_group": "C2/c", "property": "lattice thermal conductivity", "of": {"temperature_K": 300}, "method": {"name": "harmonic phonons by finite displacements in r²SCAN+U", "program": "Our DFT code for the forces and phonopy 4.13 for the interpolation, with our own scripts for the force constants and sums", "known_error": "In our tests of r²SCAN, 11 of 136 crystals with a measured structure had an imaginary mode, and in 7 crystals whose lowest mode was at 20i to 73i cm⁻¹, VASP's lay within 9 cm⁻¹ of it."}, "notes": ["Wavevectors q are in the reciprocal axes of the conventional cell. After ≡ comes the shortest equivalent one.", "The values leave out spin–orbit coupling.", "The remaining notes are on the crystal's structure and ground state.", "In our tests on oxides, the gap in r²SCAN with a U missed measured ones by 0.5 eV on average, and was about as often too wide as too narrow.", "r²SCAN+U can choose the wrong magnetic order, or give one to a crystal that really has none."], "values": {"conductivity_W_per_m_K": null}, "structure": {"cell": {"a": 6.758, "b": 9.449, "c": 7.413, "beta": 112.81}, "sites": [["Sr", "4e", 0, 0.3336, 0.25], ["Co", "4e", 0, 0.6893, 0.25], ["Te", "4a", 0, 0, 0], ["O", "4e", 0, 0.0661, 0.25], ["O", "8f", 0.0944, 0.1889, 0.5863], ["O", "8f", 0.2056, 0.4471, 0.9244]], "relaxed_in": "r²SCAN+U (U = 2.3 eV on Co)", "starting_structure": "a calculated one from the Alexandria database"}, "ground_state": {"method": "r²SCAN+U", "program": "our DFT code", "energy_above_hull_meV_per_atom": 2, "magnetic_order": "antiferromagnetic"}, "notes_on_the_results": {"notes": ["No conductivity was calculated, since the Boltzmann equation needs every phonon to be real.", "There are imaginary modes at 1 of the 6 wavevectors that were calculated. The lowest calculated mode is 18i cm⁻¹ at the zone-boundary point q = (1, 0, 0) ≡ (0, 1, 0). It has 67% of its kinetic energy on Sr and 24% on O. Sr moves furthest. So the crystal would probably distort at 0 K, unless zero-point motion prevents it. Heat can make such a structure stable, which harmonic phonons can't show. The interpolation between the waves goes down to 29i cm⁻¹, which may be its own error."]}, "run_times": {"this_property": ["Our DFT code, r²SCAN+U single point, 122 runs (spin-polarised): from 30 s (32 atoms, 64 k-points) to 1.8 min (64 atoms, 32 k-points) on 16 vCPUs (AMD EPYC), summing to 2.2 h.", "Our DFT code, PBEsol+U single point, 2 runs (32 atoms, 24 k-points, spin-polarised): 28 to 31 s each on 4 vCPUs (AMD EPYC).", "Our DFT code, PBEsol+U single point (32 atoms, 90 k-points, spin-polarised): 24 s on 16 vCPUs (AMD EPYC).", "Our DFT code, PBEsol+U search for the lowest filling of the orbitals (32 atoms, 8 k-points, spin-polarised, light settings): 89 s on 4 vCPUs (AMD EPYC).", "Our DFT code, PBEsol+U relaxation (32 atoms, 24 k-points, spin-polarised, 6 steps): 27 s on 16 vCPUs (AMD EPYC).", "Our DFT code, PBEsol+U single point with band energies, 2 runs (32 atoms, 90 k-points, spin-polarised): 22 s (bands at 10 k-points) and 36 s (bands at 70 k-points) on 16 vCPUs (AMD EPYC).", "Our DFT code, PBEsol+U DFPT permittivity and Born charges with their ground state (32 atoms, 48 k-points, further k-points of its own for the field's response, spin-polarised): 2.8 min on 16 vCPUs (AMD EPYC).", "phonopy, phonon spectrum and thermal properties from given force constants (16 atoms): 14 s on 4 vCPUs (Intel Xeon).", "phonopy, phonon density of states from given force constants (16 atoms): 5 s on 4 vCPUs (Intel Xeon).", "Together these used 36 vCPU-hours."]}}